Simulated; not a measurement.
{"formula": "Cs2AsH", "space_group": "Cmcm", "property": "relaxed structure and formation energy", "method": {"name": "r²SCAN+rVV10", "program": "dft"}, "notes": ["A learned potential took the relaxation's first steps, and DFT finished it. No distortion of lower symmetry was looked for, except any that an order of spins or orbitals brings, so the crystal may be unstable against one.", "The hull is built from a list of measured and predicted phases of these elements, in the same method. Most of those were relaxed by a learned potential and then loosely by DFT, which in a few left the potential's cell as it was.", "The formation energy leaves out zero-point energy, which matters with so much hydrogen.", "The formation energy is relative to bcc Cs, grey As and H₂ molecules.", "Our list of phases has no other structure of this formula, so none was compared."], "caution": "Some of these results are doubtful; see the notes after them.", "values": {"formation_energy_eV_per_atom": -0.499, "energy_above_hull_meV_per_atom": 0, "cohesive_energy_eV_per_atom": 2.24, "band_gap_eV": 1.09, "gap_is_direct": false, "least_direct_gap_eV": 1.12, "density_g_per_cm3": 3.54, "volume_Å3_per_atom": 40.04, "magnetic_order": "none", "dimensions_of_bonding": 3, "is_polar": false, "nearest_neighbours_Å": {"As–H": 1.54, "Cs–H": 3.17}, "neighbours": {"Cs": "2 H at 3.17 Å (91° apart) and 4 As at 3.74 Å", "As": "1 H at 1.54 Å and 8 Cs at 3.74 Å", "H": "1 As at 1.54 Å and 4 Cs at 3.17 Å"}, "lowest_mixture_of_other_formulas": [{"formula": "Cs5As4", "space_group": "C2/m", "share_of_atoms": 0.5, "formation_energy_eV_per_atom": -0.624, "structure_is_by_analogy": true}, {"formula": "CsH", "space_group": "Pm-3m", "share_of_atoms": 0.389, "formation_energy_eV_per_atom": -0.3, "structure_is_from": "the Materials Project"}, {"formula": "CsAsH2", "space_group": "Amm2", "share_of_atoms": 0.111, "formation_energy_eV_per_atom": -0.346, "structure_is_from": "our own calculations"}], "energy_above_that_mixture_meV_per_atom": -32}, "structure": {"cell": {"a": 8.806, "b": 8.258, "c": 8.81}, "sites": [["Cs", "8e", 0.2476, 0, 0], ["As", "4c", 0, 0.2525, 0.25], ["H", "4c", 0, 0.4393, 0.25]], "relaxed_in": "r²SCAN+rVV10", "before_relaxation": {"source": "a guess, made by putting other elements into another crystal's structure, and relaxing or resizing it with learned potentials", "space_group": "Cmcm", "cell": {"a": 8.826, "b": 8.262, "c": 8.833}, "sites": [["Cs", "8e", 0.2493, 0, 0], ["As", "4c", 0, 0.2555, 0.25], ["H", "4c", 0, 0.4434, 0.25]]}}, "notes_on_the_results": {"notes": ["The CsH in the mixture lies 7 meV per atom below a measured form, which is in space group Fm-3m (COD 9008622).", "The relaxed crystal is itself among the listed phases, one built by analogy with a form of K₂AsH.", "No moments survive from a start with parallel spins.", "The band gap is indirect, from the zone-boundary point k = (1, 0, 0) to Γ. The least direct gap lies at Γ. Here k is in the reciprocal axes of the conventional cell.", "At its size, the gap in r²SCAN+rVV10 is typically 20 to 40% too narrow, by our tests, and can be under half the real one."], "on_the_method": {"known_error": "On compounds with a large volume per atom in our tests, it missed measured formation enthalpies by 0.06 eV per atom and volumes by 1.7% on average. Its competing phases and elements may have used any of our builds. Put on one zero, their energies agreed within 0.13 meV per atom in nine of ten, but about one magnetic run in fifty ended in another state."}}, "run_times": {"relaxation_and_ground_state": ["The learned potential PET-MAD, first guess at the structure, which DFT may not use (8 atoms): 8 s on 4 vCPUs (Intel Xeon).", "r²SCAN+rVV10 single point (8 atoms, 32 k-points, spin-polarised): 15 s on 4 vCPUs (Intel Xeon).", "r²SCAN+rVV10 relaxation (8 atoms, 32 k-points, 5 steps): 19 s on 4 vCPUs (Intel Xeon).", "r²SCAN+rVV10 relaxation (8 atoms, 108 k-points, 2 steps): 8 s on 16 vCPUs (Intel Xeon).", "r²SCAN+rVV10 single point with band energies (8 atoms, 32 k-points, bands at 58 k-points): 8 s on 16 vCPUs (Intel Xeon).", "r²SCAN+rVV10 single point with band energies (8 atoms, 32 k-points, bands at 23 k-points): 14 s on 4 vCPUs (Intel Xeon).", "Together these used 8.0 vCPU-minutes."]}}